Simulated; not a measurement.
{"formula": "Dy3CuGeSe7", "space_group": "P6_3", "property": "point defect", "of": {"defect": "Ge on Dy's site"}, "method": {"name": "r²SCAN supercell at one k-point, searched from several starting structures in PBEsol, corrected for its size, and set against HSE06's band edges", "program": "VASP 6.6.1, with our DFT code for the band edges and the permittivity, and pydefect 0.10.1 for the correction"}, "notes": ["Charges from +1 to −1 were calculated, in a supercell of 48 atoms whose images lie 10.2 Å apart. There, at one mean-value k-point, away from Γ, VASP relaxed eleven defect structures with PBEsol, and then, with r²SCAN, the best at each charge that the defect held. A relaxation stops, often at its first step in the second functional, once it is predicted to gain under 4 meV more in the first or 8 meV in the second, and that gain is counted. One that runs out of steps may have up to 50 meV left. The size correction (after Kumagai and Oba) uses a static permittivity of 16.3 to 16.6 by axis.", "Aligned by the mean electrostatic potential, HSE06's valence-band top lies 0.38 eV below r²SCAN's, and its conduction-band bottom 0.18 eV above r²SCAN's, whose gap is 1.48 eV with the supercell's settings. The 4f electrons of Dy are held in the core, so any band edge, level or trapping that they would bring is left out. Unless it is said below, a deep level stays put while those edges move, so its depth changes by that edge's shift.", "The remaining notes are on the crystal's structure and ground state.", "Dy is calculated as trivalent, with its 4f electrons held in the core, so their moment and levels are left out. Its PAW file is pslibrary's, regenerated with an added f projector that was set by agreement with VASP.", "r²SCAN puts Cu's and Ag's filled d levels too high, so such a compound's gap is typically 0.6 to 1.1 eV too narrow, and can close."], "caution": "Some of these results are doubtful; see the notes after them.", "values": {"host_band_gap_eV": 2.04, "stable_charges": [0, -1], "further_charges_may_be_stable": true, "transition_levels": [{"charges": "0/-1", "above_valence_band_eV": 0.38, "below_conduction_band_eV": 1.66}], "formation_energy_with_fermi_level_at_valence_band_top_eV": {"+1": 1.88, "0": 1.27, "-1": 1.65}, "formation_energy_with_fermi_level_in_mid_gap_eV": 0.63, "growth_for_these_energies": {"favours_the_defect": "most", "chemical_potentials_from_elements_at_0_K_eV": {"Ge": 0.0, "Dy": -4.79}, "in_equilibrium_with": ["the phases into which the crystal would decompose, in its place", "elemental Ge", "solid Dy₂Se₃ (structure by analogy)", "solid GeSe₂ from the Materials Project"]}, "unpaired_electrons_outside_4f_shells": {"0": 1, "-1": 0}}, "structure": {"cell": {"a": 10.234, "c": 6.168}, "sites": [["Dy", "6c", 0.1411, 0.3574, 0], ["Cu", "2a", 0, 0, 0.4271], ["Ge", "2b", "1/3", "2/3", 0.5832], ["Se", "2b", "1/3", "2/3", 0.2031], ["Se", "6c", 0.0931, 0.5719, 0.746], ["Se", "6c", 0.107, 0.262, 0.4485]], "relaxed_in": "r²SCAN", "starting_structure": "a measured one from the Crystallography Open Database"}, "ground_state": {"method": "r²SCAN", "program": "our DFT code", "energy_above_hull_meV_per_atom": 7, "magnetic_order_without_4f_moments": "none"}, "notes_on_the_results": {"notes": ["At a charge of 0, with one unpaired electron and 56% of the atoms' spin on one Cu and two Se, it has 6 Se at 2.66 to 3.24 Å, where Dy had 7 Se at 2.84 to 3.21 Å and 1 Cu at 3.22 Å (of which 1 Cu is now 3.76 Å away and 1 Se is now 3.33 Å away), and lies 0.6 Å off the site. At a charge of −1, it has 4 Se at 2.65 to 3.36 Å and 1 Cu at 2.86 Å, where Dy had 7 Se at 2.84 to 3.21 Å and 1 Cu at 3.22 Å (of which 3 Se are now 3.26 to 3.33 Å away), and lies 0.4 Å off the site.", "These energies put the crystal 7 meV per atom above its competing phases of other formulas, which is within the functional's error, so it is taken as level with them, which narrows the chemical potentials' range or fixes them.", "The following capture's numbers are only for information, and aren't settled, since its level may in truth be shallow. At a charge of 0 the defect can capture an electron from the conduction-band bottom, which frees 1.66 eV. The atoms then move, by 9.5 amu^½ Å in mass-weighted distance, and give 0.35 eV to phonons, so the emission peaks at 1.31 eV. Of that relaxation, 0.12 eV is the correction for the cell's size, mostly for the ions' polarisation beyond it. The motion and its forces are only those within the cell. By the forces that set off that motion, the phonons' mean energy is 13 meV, and so the Huang–Rhys factor is 27. That makes the band 0.16 eV wide at half its height in the cold, and 0.32 eV at 300 K. The two states' parabolas cross 1.2 eV up, which is the classical barrier to capture without light. Any error in HSE06's gap passes into these energies.", "The charge +1 would be stable if its energy weren't taken to move with the valence-band top from r²SCAN to HSE06. In our runs HSE06 gave about two thirds of such defects a positive charge, so any level near that band may be wrong, and +1 may be stable.", "With the Fermi level less than 0.39 eV below the conduction-band bottom its energy is below zero, so it would form until it had pushed the Fermi level back.", "At a charge of +1, where it isn't stable, the last carriers may be the band's own, which only so small a cell holds near the defect. The depth of the level (0/−1) is nearly all the valence-band top's move to HSE06's and the size correction, so it may in truth be shallow. Only the nearest neighbours are listed, so longer bonds may be left out."], "on_the_method": {"known_error": "This sort of defect wasn't checked systematically, but donors' levels deeper than 0.1 eV were 0.4 eV from measured ones on average, and anion vacancies' 0.6 eV; formation energies were 0.5 eV off for Schottky and Frenkel pairs, nearly all in halides, and a like calculation of neutral oxygen vacancies was 0.8 eV off."}}, "run_times": {"this_property": ["Our DFT code, r²SCAN single point (24 atoms, 36 k-points): 47 s on 4 vCPUs (AMD EPYC).", "Our DFT code, HSE06 single point with band energies (24 atoms, 45 k-points, bands at 2 k-points): 5.0 min on 32 vCPUs (AMD EPYC).", "Our DFT code, r²SCAN single point with band energies (24 atoms, 45 k-points, bands at 4 k-points): 56 s on 4 vCPUs (AMD EPYC).", "Our DFT code, r²SCAN DFPT Γ-point phonons, permittivity and Born charges with their ground state (24 atoms, 45 k-points, 288-point k-mesh for the field's response in a reduced basis): 59 min on 16 vCPUs (AMD EPYC).", "pydefect, finite-size charge corrections, 17 runs: 2 to 4 s each on 4 vCPUs (AMD EPYC), summing to 41 s.", "Its runs, timed or not, include those on the perfect crystal, and any on an element, but not those behind its hull of competing phases."]}}